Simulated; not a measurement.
{"material": "Ag on CdS(000-1)", "family": "semiconductors under one contact", "design": {"semiconductor": "CdS", "face": "(000-1)", "contact": "Ag"}, "name": "Ag on CdS(000-1)", "semiconductor": "CdS", "semiconductor_face": "(000-1)", "contact": "Ag", "contact_structure": "fcc", "contact_space_group": "Fm-3m", "spin": "none, so any magnetic order is left out", "terminating_element": null, "segregated_element": null, "method": "Periodic cells of alternating semiconductor and contact, each with two interfaces and its own orientation of the contact, which takes the strain. The learned potential PET-MAD chose each cell's endings and arrangement. Our DFT code then relaxed all but the semiconductor's middle in r²SCAN (PAW, 480 eV). A barrier joins r²SCAN's Fermi level to the bulk's HSE06 band edges through the electrostatic potential in that middle, with spin–orbit coupling in the valence edge. It is the named face's, and the interface energy is the mean of that face's and the opposite one's. The interface energy is against the bulk semiconductor and the strained contact, whose strain energy is the learned potential's, at the chemical potentials given, which are in the middle of any range that is left free, and against the pure element for any added atoms. That with no reservoir has each cell at the potentials that favour it least, of those that the two crystals allow. A relaxation has settled once its forces are under 0.12 eV/Å and the next step promises under 0.03 eV, or once they are under 0.35 eV/Å and two steps have gained under 0.03 eV.", "check_against_measurements": {"summary": "The calculated electron barriers were compared with 84 published values, for cleanly laid metals and a few silicides on 16 semiconductors, and their difference between two semiconductors under one contact was 0.42 eV off (root mean square), or 0.38 eV without two partly finished cases. Diamond, SiC, GaN and ZnO were then set aside, as their barriers had been 0.6 to 1.2 eV off in separate checks of changing the contact, and on the other eleven it was 0.30 eV off, against 0.58 eV for predicting none, with barriers that were 0.16 eV too low on average, and nearly 0.4 eV on ZnS, ZnTe and CdTe. The difference between two contacts on one III–V crystal was worse than predicting none, and so was that between two nitrides or other such compounds on Si or Ge. On Ge, counting a later comparison, six of the seven contacts that were calculated under 0.35 eV measure 0.49 to 0.60. The ordered alloys, InAs, GaSb, AlSb, AlP, BP, BAs, BeTe, CdSe, the polar faces of CdS, compound contacts on any of these but Si and Ge, hole barriers, interface energies and the effect of changing the face are unchecked.", "properties": {"electron barrier": {"bar": "missed, with an error in a change of 0.42 eV, against a bar of 0.40 and 1.50 for predicting no change, once two partly finished cases are counted", "least_change_taken_as_resolved": "0.45 eV"}}, "failed": {"a barrier's change between two contacts on one III–V crystal": "an error in a change of 0.22 eV, against a bar of 0.40 and 0.17 for predicting no change", "a barrier's change between two nitrides or other such compounds on Si or Ge": "an error in a change of 0.36 eV, against a bar of 0.40 and 0.26 for predicting no change"}}, "notes": ["on this polar face the barrier is rough, as the potential's slope in the semiconductor's middle is followed in a straight line to the face", "every interface is clean and at 0 K; the search lets the outer 3 to 4 Å of each crystal mix, which for a reactive metal can take up most or all of the contact, as that may be only 11 Å thick", "the search is short and can miss the lowest arrangement, and the barriers have no image lowering or band bending", "the k-mesh is shifted to leave out the zone's centre, so states at a band's very edge aren't sampled; a negative barrier means that the Fermi level lies in the band, and its size is rough", "VASP supplied the band edges' small steps from the k-mesh to the true extrema, and the spin–orbit shift", "the search could add or remove outer atoms, so the element that meets the contact needn't be the one that usually ends this face"], "caution": "Some of these results are doubtful; see the notes after them.", "electron_barrier_eV": 0.26, "hole_barrier_eV": 1.91, "hse06_band_gap_eV": 2.16, "interface_energy_J_per_m2": 0.65, "interface_energy_with_no_reservoir_J_per_m2": 0.99, "values_are": "means over the cells", "cells_without_a_result": 0, "barrier_standard_error_eV": 0.1, "barrier_standard_error_is": "from the 0.14 eV by which such a contact's cells usually scatter", "chemical_potentials_against_the_elements_eV": {"Cd": -0.81, "S": -0.81, "Ag": 0.0}, "cells": [{"contact_face": "(100)", "contact_strains_percent": [5.6, 1.6], "area_angstrom2": 90.4, "formula": "Ag72Cd42S47", "electron_barrier_eV": 0.28, "hole_barrier_eV": 1.89, "interface_energy_J_per_m2": 0.69, "rough_electron_barrier_at_the_opposite_face_eV": 0.21, "depth_of_the_deepest_atom_whose_bonding_differs_from_the_bulks_angstrom": 3.9, "k_mesh": [4, 4, 1], "largest_force_eV_per_angstrom": 0.063, "relaxation_settled": true, "thickest_mixed_layer_angstrom": 0.3, "contact_atoms": 72, "contact_atoms_over_3.6_angstrom_from_the_semiconductors": 49, "structure_from_the_learned_potential": {"lattice_angstrom": [[-4.17, 7.223, 0.0], [-8.341, -7.223, 0.0], [1.281, 5.404, 39.459]], "species": ["Ag", "Ag", "Ag", "Ag", "Ag", "Ag", "Ag", "Ag", "Ag", "Ag", "Ag", "Ag", "Ag", "Ag", "Ag", "Ag", "Ag", "Ag", "Ag", "Ag", "S", "S", "S", "S", "S", "Ag", "Ag", "Cd", "Cd", "Cd", "Cd", "Cd", "Cd", "S", "S", "S", "S", "S", "S", "Cd", "Cd", "Cd", "Cd", "Cd", "Cd", "S", "S", "S", "S", "S", "S", "Cd", "Cd", "Cd", "Cd", "Cd", "Cd", "S", "S", "S", "S", "S", "S", "Cd", "Cd", "Cd", "Cd", "Cd", "Cd", "S", "S", "S", "S", "S", "S", "Cd", "Cd", "Cd", "Cd", "Cd", "Cd", "S", "S", "S", "S", "S", "S", "Cd", "Cd", "Cd", "Cd", "Cd", "Cd", "S", "S", "S", "S", "S", "S", "Cd", "Cd", "Cd", "Cd", "Cd", "Cd", "S", "S", "S", "S", "S", "S", "Ag", "Ag", "Ag", "Ag", "Ag", "Ag", "Ag", "Ag", "Ag", "Ag", "Ag", "Ag", "Ag", "Ag", "Ag", "Ag", "Ag", "Ag", "Ag", "Ag", "Ag", "Ag", "Ag", "Ag", "Ag", "Ag", "Ag", "Ag", "Ag", "Ag", "Ag", "Ag", "Ag", "Ag", "Ag", "Ag", "Ag", "Ag", "Ag", "Ag", "Ag", "Ag", "Ag", "Ag", "Ag", "Ag", "Ag", "Ag", "Ag", "Ag"], "cartesian_positions_angstrom": [[-1.892, 0.339, -15.14], [-4.833, 1.023, -15.136], [-7.798, 1.742, -15.119], [-6.89, 4.653, -15.113], [-3.992, 3.943, -15.103], [-11.511, -0.351, -15.096], [-9.437, -3.994, -15.085], [-6.519, -4.714, -15.081], [-5.672, -1.869, -15.063], [-8.608, -1.089, -15.056], [-5.868, 2.729, -13.181], [-3.666, -0.81, -13.181], [-3.03, 2.004, -13.168], [-6.842, -0.005, -13.16], [-5.022, 5.834, -13.154], [-4.449, -3.718, -13.123], [-10.431, -2.102, -13.114], [-7.665, -2.863, -13.098], [-9.658, 0.748, -13.024], [-8.476, -5.715, -13.03], [-11.626, -0.286, -11.524], [-9.991, -3.994, -11.409], [-4.915, 0.559, -11.394], [-6.519, 4.437, -11.392], [-6.256, -4.101, -11.373], [-5.614, -1.768, -11.257], [-4.054, 3.927, -11.222], [-12.46, -0.085, -9.123], [-4.189, 0.101, -8.954], [-6.319, 3.741, -8.924], [-2.051, 3.495, -8.884], [-6.215, -3.635, -8.857], [-8.34, 0.019, -8.321], [-2.009, 1.075, -8.105], [-4.119, 4.774, -8.083], [-8.333, -2.441, -8.066], [-4.222, -2.298, -8.049], [-6.269, 1.341, -8.055], [-10.488, 1.193, -8.036], [-10.426, 1.204, -5.5], [-4.17, -2.408, -5.5], [-8.341, -2.408, -5.5], [-6.256, 1.204, -5.5], [-4.17, 4.816, -5.5], [-2.085, 1.204, -5.5], [-8.341, 0.0, -4.666], [-6.256, 3.612, -4.666], [-6.256, -3.612, -4.666], [-4.17, 0.0, -4.666], [-2.085, 3.612, -4.666], [0.0, 0.0, -4.666], [-8.341, 0.0, -2.112], [-6.256, 3.612, -2.112], [-6.256, -3.612, -2.112], [-4.17, 0.0, -2.112], [-2.085, 3.612, -2.112], [0.0, 0.0, -2.112], [-10.426, 1.204, -1.277], [-4.17, -2.408, -1.277], [-8.341, -2.408, -1.277], [-6.256, 1.204, -1.277], [-4.17, 4.816, -1.277], [-2.085, 1.204, -1.277], [-10.426, 1.204, 1.277], [-4.17, -2.408, 1.277], [-8.341, -2.408, 1.277], [-6.256, 1.204, 1.277], [-4.17, 4.816, 1.277], [-2.085, 1.204, 1.277], [-8.341, 0.0, 2.112], [-6.256, 3.612, 2.112], [-6.256, -3.612, 2.112], [-4.17, 0.0, 2.112], [-2.085, 3.612, 2.112], [0.0, 0.0, 2.112], [-8.341, 0.0, 4.666], [-6.256, 3.612, 4.666], [-6.256, -3.612, 4.666], [-4.17, 0.0, 4.666], [-2.085, 3.612, 4.666], [0.0, 0.0, 4.666], [-10.426, 1.204, 5.5], [-4.17, -2.408, 5.5], [-8.341, -2.408, 5.5], [-6.256, 1.204, 5.5], [-4.17, 4.816, 5.5], [-2.085, 1.204, 5.5], [-8.355, -2.417, 8.033], [-2.109, 1.201, 8.034], [-4.194, 4.813, 8.034], [-10.44, 1.195, 8.033], [-6.247, 1.202, 8.036], [-4.162, -2.41, 8.037], [-8.342, -0.001, 8.846], [-6.257, -3.612, 8.846], [-0.021, -0.0, 8.87], [-2.106, 3.611, 8.87], [-6.26, 3.602, 8.916], [-4.175, -0.01, 8.916], [-8.394, 0.053, 11.358], [-6.309, -3.559, 11.359], [-4.159, 7.194, 11.388], [-2.073, 3.583, 11.388], [-6.254, 3.587, 11.443], [-4.168, -0.024, 11.443], [-10.457, 1.244, 12.245], [-8.371, -2.367, 12.247], [-2.077, 1.208, 12.336], [-4.162, 4.82, 12.335], [-6.277, 1.155, 12.339], [-4.192, -2.457, 12.339], [-7.105, -0.401, 14.531], [-10.874, -2.566, 14.543], [-10.033, 0.33, 14.567], [-8.79, -6.175, 14.546], [-5.02, -4.009, 14.537], [-7.946, -3.284, 14.57], [-5.443, 5.361, 14.566], [-3.358, 1.746, 14.568], [-6.258, 2.476, 14.58], [-4.173, -1.136, 14.58], [-9.007, -1.452, 16.475], [-6.92, -5.067, 16.477], [-11.899, -0.743, 16.495], [-4.388, 3.536, 16.499], [-8.165, 1.404, 16.492], [-5.204, 0.65, 16.498], [-9.814, -4.353, 16.495], [-7.287, 4.264, 16.498], [-6.081, -2.203, 16.496], [-2.303, -0.079, 16.5], [-10.033, 0.336, 18.47], [-6.267, 2.464, 18.465], [-5.022, -4.011, 18.461], [-7.95, -3.275, 18.468], [-10.862, -2.566, 18.466], [-5.421, 5.361, 18.472], [-4.181, -1.148, 18.472], [-7.11, -0.397, 18.466], [-8.778, -6.178, 18.465], [-3.334, 1.747, 18.467], [-6.897, -5.092, 20.429], [-7.308, 4.28, 20.432], [-6.064, -2.209, 20.426], [-8.982, -1.481, 20.435], [-11.897, -0.766, 20.432], [-2.307, -0.053, 20.435], [-5.224, 0.679, 20.428], [-8.148, 1.412, 20.433], [-9.812, -4.38, 20.432], [-4.389, 3.552, 20.426], [-7.925, -3.296, 22.39], [-4.193, -1.133, 22.388], [-7.096, -0.388, 22.393], [-10.018, 0.328, 22.387], [-8.777, -6.195, 22.395], [-3.351, 1.757, 22.404], [-6.272, 2.493, 22.41], [-5.011, -4.003, 22.411], [-10.858, -2.588, 22.391], [-5.431, 5.352, 22.392]]}, "structure_relaxed_in_r2scan": {"lattice_angstrom": [[-4.17, 7.223, 0.0], [-8.341, -7.223, 0.0], [1.281, 5.414, 39.377]], "species": ["Ag", "Ag", "Ag", "Ag", "Ag", "Ag", "Ag", "Ag", "Ag", "Ag", "Ag", "Ag", "Ag", "Ag", "Ag", "Ag", "Ag", "Ag", "Ag", "Ag", "S", "S", "S", "S", "S", "Ag", "Ag", "Cd", "Cd", "Cd", "Cd", "Cd", "Cd", "S", "S", "S", "S", "S", "S", "Cd", "Cd", "Cd", "Cd", "Cd", "Cd", "S", "S", "S", "S", "S", "S", "Cd", "Cd", "Cd", "Cd", "Cd", "Cd", "S", "S", "S", "S", "S", "S", "Cd", "Cd", "Cd", "Cd", "Cd", "Cd", "S", "S", "S", "S", "S", "S", "Cd", "Cd", "Cd", "Cd", "Cd", "Cd", "S", "S", "S", "S", "S", "S", "Cd", "Cd", "Cd", "Cd", "Cd", "Cd", "S", "S", "S", "S", "S", "S", "Cd", "Cd", "Cd", "Cd", "Cd", "Cd", "S", "S", "S", "S", "S", "S", "Ag", "Ag", "Ag", "Ag", "Ag", "Ag", "Ag", "Ag", "Ag", "Ag", "Ag", "Ag", "Ag", "Ag", "Ag", "Ag", "Ag", "Ag", "Ag", "Ag", "Ag", "Ag", "Ag", "Ag", "Ag", "Ag", "Ag", "Ag", "Ag", "Ag", "Ag", "Ag", "Ag", "Ag", "Ag", "Ag", "Ag", "Ag", "Ag", "Ag", "Ag", "Ag", "Ag", "Ag", "Ag", "Ag", "Ag", "Ag", "Ag", "Ag"], "cartesian_positions_angstrom": [[-1.892, 0.343, -15.166], [-4.836, 1.023, -15.156], [-7.791, 1.745, -15.138], [-6.901, 4.647, -15.118], [-3.996, 3.952, -15.081], [-11.522, -0.347, -15.103], [-9.438, -3.993, -15.09], [-6.525, -4.721, -15.075], [-5.666, -1.877, -15.053], [-8.625, -1.082, -15.08], [-5.874, 2.726, -13.209], [-3.674, -0.788, -13.207], [-3.023, 2.008, -13.197], [-6.849, -0.01, -13.181], [-5.048, 5.856, -13.16], [-4.458, -3.75, -13.132], [-10.425, -2.088, -13.119], [-7.666, -2.85, -13.132], [-9.642, 0.735, -13.049], [-8.477, -5.706, -13.055], [-11.633, -0.262, -11.534], [-10.011, -3.991, -11.4], [-4.92, 0.533, -11.381], [-6.499, 4.406, -11.377], [-6.275, -4.087, -11.373], [-5.625, -1.772, -11.285], [-4.055, 3.924, -11.271], [-12.454, -0.092, -9.143], [-4.173, 0.086, -8.978], [-6.323, 3.732, -8.934], [-2.061, 3.492, -8.902], [-6.219, -3.632, -8.882], [-8.337, 0.018, -8.367], [-2.003, 1.072, -8.086], [-4.122, 4.772, -8.063], [-8.336, -2.438, -8.055], [-4.227, -2.306, -8.025], [-6.265, 1.328, -8.039], [-10.48, 1.194, -8.021], [-10.426, 1.204, -5.5], [-4.17, -2.408, -5.5], [-8.341, -2.408, -5.5], [-6.256, 1.204, -5.5], [-4.17, 4.816, -5.5], [-2.085, 1.204, -5.5], [-8.341, 0.0, -4.666], [-6.256, 3.612, -4.666], [-6.256, -3.612, -4.666], [-4.17, 0.0, -4.666], [-2.085, 3.612, -4.666], [0.0, 0.0, -4.666], [-8.341, 0.0, -2.112], [-6.256, 3.612, -2.112], [-6.256, -3.612, -2.112], [-4.17, 0.0, -2.112], [-2.085, 3.612, -2.112], [0.0, 0.0, -2.112], [-10.426, 1.204, -1.277], [-4.17, -2.408, -1.277], [-8.341, -2.408, -1.277], [-6.256, 1.204, -1.277], [-4.17, 4.816, -1.277], [-2.085, 1.204, -1.277], [-10.426, 1.204, 1.277], [-4.17, -2.408, 1.277], [-8.341, -2.408, 1.277], [-6.256, 1.204, 1.277], [-4.17, 4.816, 1.277], [-2.085, 1.204, 1.277], [-8.341, 0.0, 2.112], [-6.256, 3.612, 2.112], [-6.256, -3.612, 2.112], [-4.17, 0.0, 2.112], [-2.085, 3.612, 2.112], [0.0, 0.0, 2.112], [-8.341, 0.0, 4.666], [-6.256, 3.612, 4.666], [-6.256, -3.612, 4.666], [-4.17, 0.0, 4.666], [-2.085, 3.612, 4.666], [0.0, 0.0, 4.666], [-10.426, 1.204, 5.5], [-4.17, -2.408, 5.5], [-8.341, -2.408, 5.5], [-6.256, 1.204, 5.5], [-4.17, 4.816, 5.5], [-2.085, 1.204, 5.5], [-8.348, -2.42, 8.052], [-2.105, 1.2, 8.053], [-4.191, 4.812, 8.054], [-10.433, 1.193, 8.052], [-6.243, 1.199, 8.056], [-4.16, -2.411, 8.056], [-8.339, -0.007, 8.84], [-6.254, -3.618, 8.842], [-0.018, -0.002, 8.861], [-2.102, 3.609, 8.86], [-6.259, 3.598, 8.904], [-4.172, -0.012, 8.907], [-8.371, 0.022, 11.384], [-6.289, -3.589, 11.388], [-4.164, 7.192, 11.41], [-2.079, 3.581, 11.407], [-6.252, 3.576, 11.466], [-4.161, -0.032, 11.47], [-10.438, 1.211, 12.227], [-8.357, -2.398, 12.234], [-2.076, 1.209, 12.335], [-4.167, 4.814, 12.319], [-6.268, 1.146, 12.329], [-4.185, -2.463, 12.328], [-7.092, -0.384, 14.594], [-10.883, -2.552, 14.597], [-10.057, 0.364, 14.615], [-8.795, -6.17, 14.607], [-5.011, -3.997, 14.596], [-7.959, -3.253, 14.614], [-5.422, 5.348, 14.614], [-3.344, 1.738, 14.62], [-6.256, 2.456, 14.628], [-4.168, -1.155, 14.624], [-9.014, -1.438, 16.51], [-6.927, -5.042, 16.518], [-11.905, -0.747, 16.53], [-4.382, 3.526, 16.538], [-8.168, 1.418, 16.529], [-5.19, 0.644, 16.54], [-9.82, -4.349, 16.532], [-7.276, 4.262, 16.534], [-6.084, -2.191, 16.532], [-2.3, -0.092, 16.531], [-10.034, 0.341, 18.463], [-6.274, 2.466, 18.462], [-5.028, -4.004, 18.462], [-7.957, -3.264, 18.464], [-10.86, -2.56, 18.472], [-5.423, 5.364, 18.477], [-4.18, -1.151, 18.478], [-7.12, -0.386, 18.466], [-8.775, -6.182, 18.464], [-3.324, 1.744, 18.463], [-6.904, -5.081, 20.402], [-7.307, 4.279, 20.417], [-6.075, -2.197, 20.406], [-8.988, -1.476, 20.432], [-11.904, -0.768, 20.419], [-2.298, -0.049, 20.426], [-5.222, 0.691, 20.4], [-8.15, 1.424, 20.416], [-9.819, -4.381, 20.419], [-4.384, 3.545, 20.393], [-7.922, -3.297, 22.342], [-4.199, -1.118, 22.326], [-7.098, -0.364, 22.339], [-10.025, 0.35, 22.336], [-8.766, -6.191, 22.344], [-3.363, 1.759, 22.355], [-6.273, 2.505, 22.37], [-5.028, -3.991, 22.364], [-10.857, -2.589, 22.344], [-5.435, 5.336, 22.343]]}}, {"contact_face": "(111)", "contact_strains_percent": [-4.2, -4.2], "area_angstrom2": 60.2, "formula": "Ag48Cd28S31", "electron_barrier_eV": 0.24, "hole_barrier_eV": 1.93, "interface_energy_J_per_m2": 0.62, "rough_electron_barrier_at_the_opposite_face_eV": 0.18, "depth_of_the_deepest_atom_whose_bonding_differs_from_the_bulks_angstrom": 4.0, "k_mesh": [4, 4, 1], "largest_force_eV_per_angstrom": 0.055, "relaxation_settled": true, "thickest_mixed_layer_angstrom": 0.0, "contact_atoms": 48, "contact_atoms_over_3.6_angstrom_from_the_semiconductors": 36, "structure_from_the_learned_potential": {"lattice_angstrom": [[8.341, 0.0, 0.0], [4.17, 7.223, 0.0], [0.324, 3.075, 39.431]], "species": ["Ag", "Ag", "Ag", "Ag", "Ag", "Ag", "Ag", "Ag", "Ag", "Ag", "Ag", "Ag", "Ag", "Ag", "Ag", "S", "S", "S", "Cd", "Cd", "Cd", "Cd", "S", "S", "S", "S", "Cd", "Cd", "Cd", "Cd", "S", "S", "S", "S", "Cd", "Cd", "Cd", "Cd", "S", "S", "S", "S", "Cd", "Cd", "Cd", "Cd", "S", "S", "S", "S", "Cd", "Cd", "Cd", "Cd", "S", "S", "S", "S", "Cd", "Cd", "Cd", "Cd", "S", "S", "S", "S", "Cd", "Cd", "Cd", "Cd", "S", "S", "S", "S", "Ag", "Ag", "Ag", "Ag", "Ag", "Ag", "Ag", "Ag", "Ag", "Ag", "Ag", "Ag", "Ag", "Ag", "Ag", "Ag", "Ag", "Ag", "Ag", "Ag", "Ag", "Ag", "Ag", "Ag", "Ag", "Ag", "Ag", "Ag", "Ag", "Ag", "Ag", "Ag", "Ag"], "cartesian_positions_angstrom": [[6.975, 4.855, -15.188], [1.436, 0.004, -15.19], [9.708, 4.856, -15.188], [6.906, 0.005, -15.187], [2.803, 2.372, -15.183], [5.54, 2.372, -15.187], [8.341, 2.41, -15.125], [4.171, 4.819, -15.125], [8.339, 7.227, -14.099], [5.8, 5.754, -12.786], [8.342, 4.289, -12.778], [1.628, 1.467, -12.778], [10.886, 5.755, -12.784], [6.717, 1.468, -12.776], [4.173, 2.942, -12.782], [2.087, 3.611, -11.477], [4.175, 7.218, -11.476], [6.259, 3.61, -11.477], [2.135, 3.642, -8.983], [4.175, 7.175, -8.981], [6.217, 3.64, -8.982], [8.344, 7.227, -8.243], [8.346, 4.763, -8.074], [2.041, 1.236, -8.074], [6.309, 1.235, -8.074], [4.176, 4.818, -8.048], [6.256, 1.204, -5.5], [8.341, 4.816, -5.5], [2.085, 1.204, -5.5], [4.17, 4.816, -5.5], [0.0, 0.0, -4.666], [10.426, 3.612, -4.666], [8.341, 7.223, -4.666], [6.256, 3.612, -4.666], [0.0, 0.0, -2.112], [10.426, 3.612, -2.112], [8.341, 7.223, -2.112], [6.256, 3.612, -2.112], [6.256, 1.204, -1.277], [8.341, 4.816, -1.277], [2.085, 1.204, -1.277], [4.17, 4.816, -1.277], [6.256, 1.204, 1.277], [8.341, 4.816, 1.277], [2.085, 1.204, 1.277], [4.17, 4.816, 1.277], [0.0, 0.0, 2.112], [10.426, 3.612, 2.112], [8.341, 7.223, 2.112], [6.256, 3.612, 2.112], [0.0, 0.0, 4.666], [10.426, 3.612, 4.666], [8.341, 7.223, 4.666], [6.256, 3.612, 4.666], [6.256, 1.204, 5.5], [8.341, 4.816, 5.5], [2.085, 1.204, 5.5], [4.17, 4.816, 5.5], [6.249, 1.222, 8.031], [8.323, 4.812, 8.03], [2.078, 1.209, 8.039], [4.198, 4.8, 8.045], [10.42, 3.625, 8.851], [12.498, 7.224, 8.848], [4.17, 0.001, 8.86], [6.273, 3.603, 8.941], [12.522, 7.213, 11.364], [2.092, 3.595, 11.367], [8.388, 7.19, 11.368], [6.319, 3.574, 11.493], [2.099, 1.188, 12.181], [4.187, 4.8, 12.183], [6.252, 1.161, 12.385], [8.376, 4.836, 12.392], [7.301, 6.039, 14.541], [4.698, 1.562, 14.546], [9.887, 4.576, 14.559], [7.259, 0.077, 14.57], [1.651, 1.48, 14.587], [4.566, 4.649, 14.603], [7.275, 3.075, 15.823], [3.128, 0.652, 16.83], [11.428, 5.493, 16.845], [10.019, 3.062, 16.914], [5.904, 5.452, 16.916], [4.532, 3.076, 16.913], [8.651, 0.704, 16.92], [8.644, 5.438, 16.954], [5.908, 0.712, 16.966], [8.658, 3.867, 19.35], [7.282, 1.478, 19.357], [10.056, 6.283, 19.355], [5.895, 3.87, 19.338], [4.492, 1.473, 19.353], [7.273, 6.284, 19.352], [3.106, 3.879, 19.335], [1.715, 1.465, 19.346], [4.493, 6.285, 19.34], [7.272, 4.678, 21.808], [5.875, 2.279, 21.813], [8.664, 7.091, 21.812], [4.493, 4.669, 21.812], [3.114, 2.279, 21.811], [5.884, 7.088, 21.821], [10.058, 4.681, 21.812], [8.665, 2.273, 21.821], [11.445, 7.086, 21.824]]}, "structure_relaxed_in_r2scan": {"lattice_angstrom": [[8.341, 0.0, 0.0], [4.17, 7.223, 0.0], [0.363, 3.064, 39.466]], "species": ["Ag", "Ag", "Ag", "Ag", "Ag", "Ag", "Ag", "Ag", "Ag", "Ag", "Ag", "Ag", "Ag", "Ag", "Ag", "S", "S", "S", "Cd", "Cd", "Cd", "Cd", "S", "S", "S", "S", "Cd", "Cd", "Cd", "Cd", "S", "S", "S", "S", "Cd", "Cd", "Cd", "Cd", "S", "S", "S", "S", "Cd", "Cd", "Cd", "Cd", "S", "S", "S", "S", "Cd", "Cd", "Cd", "Cd", "S", "S", "S", "S", "Cd", "Cd", "Cd", "Cd", "S", "S", "S", "S", "Cd", "Cd", "Cd", "Cd", "S", "S", "S", "S", "Ag", "Ag", "Ag", "Ag", "Ag", "Ag", "Ag", "Ag", "Ag", "Ag", "Ag", "Ag", "Ag", "Ag", "Ag", "Ag", "Ag", "Ag", "Ag", "Ag", "Ag", "Ag", "Ag", "Ag", "Ag", "Ag", "Ag", "Ag", "Ag", "Ag", "Ag", "Ag", "Ag"], "cartesian_positions_angstrom": [[6.968, 4.873, -15.21], [1.431, 0.008, -15.211], [9.697, 4.865, -15.215], [6.893, 0.005, -15.222], [2.793, 2.376, -15.19], [5.523, 2.374, -15.213], [8.324, 2.414, -15.119], [4.163, 4.823, -15.116], [8.331, 7.229, -14.016], [5.809, 5.771, -12.805], [8.342, 4.314, -12.796], [1.643, 1.451, -12.775], [10.845, 5.775, -12.8], [6.692, 1.455, -12.812], [4.167, 2.912, -12.788], [2.091, 3.614, -11.472], [4.159, 7.213, -11.476], [6.261, 3.612, -11.494], [2.141, 3.64, -8.997], [4.178, 7.171, -8.998], [6.219, 3.644, -9.011], [8.351, 7.227, -8.307], [8.346, 4.767, -8.058], [2.046, 1.229, -8.057], [6.308, 1.236, -8.059], [4.18, 4.815, -8.03], [6.256, 1.204, -5.5], [8.341, 4.816, -5.5], [2.085, 1.204, -5.5], [4.17, 4.816, -5.5], [0.0, 0.0, -4.666], [10.426, 3.612, -4.666], [8.341, 7.223, -4.666], [6.256, 3.612, -4.666], [0.0, 0.0, -2.112], [10.426, 3.612, -2.112], [8.341, 7.223, -2.112], [6.256, 3.612, -2.112], [6.256, 1.204, -1.277], [8.341, 4.816, -1.277], [2.085, 1.204, -1.277], [4.17, 4.816, -1.277], [6.256, 1.204, 1.277], [8.341, 4.816, 1.277], [2.085, 1.204, 1.277], [4.17, 4.816, 1.277], [0.0, 0.0, 2.112], [10.426, 3.612, 2.112], [8.341, 7.223, 2.112], [6.256, 3.612, 2.112], [0.0, 0.0, 4.666], [10.426, 3.612, 4.666], [8.341, 7.223, 4.666], [6.256, 3.612, 4.666], [6.256, 1.204, 5.5], [8.341, 4.816, 5.5], [2.085, 1.204, 5.5], [4.17, 4.816, 5.5], [6.246, 1.22, 8.043], [8.324, 4.815, 8.044], [2.069, 1.212, 8.055], [4.194, 4.8, 8.062], [10.419, 3.627, 8.842], [12.494, 7.223, 8.838], [4.165, 0.005, 8.846], [6.275, 3.604, 8.924], [12.507, 7.221, 11.381], [2.096, 3.625, 11.387], [8.372, 7.218, 11.381], [6.342, 3.579, 11.502], [2.076, 1.211, 12.153], [4.205, 4.806, 12.156], [6.239, 1.169, 12.368], [8.378, 4.865, 12.372], [7.267, 6.04, 14.56], [4.704, 1.576, 14.568], [9.852, 4.558, 14.567], [7.253, 0.053, 14.559], [1.689, 1.503, 14.59], [4.554, 4.62, 14.603], [7.26, 3.081, 15.798], [3.124, 0.642, 16.84], [11.415, 5.487, 16.845], [9.997, 3.06, 16.921], [5.895, 5.439, 16.93], [4.531, 3.071, 16.923], [8.645, 0.695, 16.898], [8.63, 5.427, 16.963], [5.911, 0.701, 16.971], [8.673, 3.881, 19.383], [7.295, 1.489, 19.362], [10.064, 6.291, 19.381], [5.9, 3.878, 19.367], [4.505, 1.477, 19.372], [7.284, 6.292, 19.374], [3.12, 3.885, 19.341], [1.729, 1.473, 19.346], [4.508, 6.301, 19.338], [7.268, 4.671, 21.823], [5.873, 2.267, 21.818], [8.661, 7.075, 21.848], [4.489, 4.66, 21.826], [3.109, 2.266, 21.793], [5.879, 7.079, 21.837], [10.054, 4.67, 21.849], [8.661, 2.261, 21.826], [11.446, 7.073, 21.858]]}}], "notes_on_the_results": {"notes": ["in cells 1 and 2 the two interfaces together are rich in the semiconductor's anions, as the search could choose among a face's endings and add atoms; a real contact with fewer to draw on could have another barrier", "the search could add or remove atoms at the chemical potentials given, as if from a reservoir, and the interface energy includes what that gained; had the two crystals been their only source, with pure elements left over, the same cells would give 0.99 J/m², or less if those elements reacted in turn", "the calculated gap is 0.2 to 0.4 eV narrower than the measured one"]}, "run_times": ["structure search with the learned potential PET-MAD, 3 runs (83 to 161 atoms): 543 to 859 s each on 16 vCPUs (AMD EPYC).", "r²SCAN relaxation in our DFT code, 2 runs (107 to 161 atoms): 129 to 434 s each on 16 vCPUs (AMD EPYC).", "r²SCAN single point in our DFT code (161 atoms): 617 s on 60 vCPUs (AMD EPYC).", "r²SCAN single point in our DFT code (107 atoms): 213 s on 16 vCPUs (AMD EPYC)."]}